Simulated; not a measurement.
{"formula": "C22H18CuEr2N2O18", "space_group": "P-1", "property": "magnetic ground state among collinear orders", "method": {"name": "r²SCAN+rVV10", "program": "our DFT code", "known_error": "On insulators without a U in our tests, it told rightly whether a magnet has a net moment or is an antiferromagnet in 124 of 135, missed measured ordered moments by 0.4 μB on average, and gave an order to 9 of 22 that really have none. Its competing phases and elements may have used any of our builds. Put on one zero, their energies agreed within 0.13 meV per atom in nine of ten, but about one magnetic run in fifty ended in another state."}, "notes": ["The moments are spins alone, and a site's is that within a sphere whose radius is about 0.4 of its atom's shortest bond.", "A label such as O4 counts that element's sites, in the structure's order.", "Er is calculated as trivalent, with its 4f electrons held in the core, so their moment and levels are left out. Its PAW file is pslibrary's, regenerated with an added f projector that was set by agreement with VASP.", "r²SCAN binds monovalent Cu in oxides too weakly against divalent Cu and the metal, by about 0.1 eV for each Cu atom in our test against measurement. So it makes Cu₂O unstable against CuO and Cu, though the real one is stable.", "Without a U, the gap in r²SCAN+rVV10 of a compound with moments on an open d shell can be several times too narrow."], "caution": "Some of these results are doubtful; see the notes after them.", "values": {"magnetic_order_without_4f_moments": "ferromagnetic", "kind_of_order_is_decided_in_this_method": false, "net_moment_without_4f_moments_μB_per_formula_unit": 1.0, "magnetisation_without_4f_moments_T": 0.019, "site_moments_without_4f_moments_μB": {"N": 0.05, "Cu": 0.67, "O4": 0.06}, "list_of_orders": [{"order": "spins opposed in all of the Cu–Cu pairs at 6.47 Å, all at 8.04 Å and all at 12.65 Å", "energy_meV_per_magnetic_atom": -0.1}, {"order": "spins opposed in all of the Cu–Cu pairs at 6.47 Å, all at 8.04 Å and none at 12.65 Å", "energy_meV_per_magnetic_atom": -0.1}, {"order": "spins opposed in none of the Cu–Cu pairs at 6.47 Å, all at 8.04 Å and all at 12.65 Å", "energy_meV_per_magnetic_atom": -0.1}, {"order": "spins opposed in none of the Cu–Cu pairs at 6.47 Å, all at 8.04 Å and none at 12.65 Å", "energy_meV_per_magnetic_atom": -0.1}, {"order": "parallel spins", "energy_meV_per_magnetic_atom": 0}]}, "structure": {"cell": {"a": 6.474, "b": 8.035, "c": 12.652, "alpha": 101.35, "beta": 88.28, "gamma": 103.94}, "sites": [["N", "2i", 0.2045, 0.8924, 0.0528], ["H", "2i", -0.0016, 0.9393, 0.3867], ["H", "2i", 0.0637, 0.6379, 0.9859], ["H", "2i", 0.0826, 0.2117, 0.3072], ["H", "2i", 0.1313, 0.8425, 0.2788], ["H", "2i", 0.1295, 0.3047, 0.4306], ["H", "2i", 0.2137, 0.8622, 0.5211], ["H", "2i", 0.3839, 0.9657, 0.4301], ["H", "2i", 0.339, 0.5206, 0.0659], ["H", "2i", 0.3583, 0.2669, 0.829], ["Er", "2i", 0.454, 0.5858, 0.6489], ["Cu", "1a", 0, 0, 0], ["C", "2i", 0.0769, 0.8322, 0.3601], ["C", "2i", 0.09, 0.3357, 0.6467], ["C", "2i", 0.1955, 0.7219, 0.036], ["C", "2i", 0.2598, 0.8485, 0.4368], ["C", "2i", 0.2921, 0.9215, 0.7733], ["C", "2i", 0.3488, 0.1947, 0.1169], ["C", "2i", 0.3497, 0.6597, 0.0788], ["C", "2i", 0.3574, 0.6941, 0.4089], ["C", "2i", 0.3619, 0.0095, 0.1132], ["C", "2i", 0.4761, 0.0428, 0.8416], ["C", "2i", 0.4831, 0.2215, 0.8615], ["O", "2i", 0.1089, 0.9294, 0.8019], ["O", "2i", 0.1212, 0.4142, 0.5673], ["O", "2i", 0.2069, 0.3958, 0.7303], ["O", "2i", 0.2067, 0.2157, 0.0576], ["O", "2i", 0.1944, 0.2578, 0.3635], ["O", "2i", 0.3356, 0.827, 0.6865], ["O", "2i", 0.3406, 0.6051, 0.3156], ["O", "2i", 0.4645, 0.6544, 0.4806], ["O", "2i", 0.4776, 0.3187, 0.1734]], "relaxed_in": "r²SCAN+rVV10", "starting_structure": "a measured one from the Crystallography Open Database"}, "ground_state": {"method": "r²SCAN+rVV10", "program": "our DFT code", "energy_above_hull_meV_per_atom": 156}, "notes_on_the_results": {"notes": ["By their coarse meshes of k-points, the list's energies can be several meV off.", "The crystal's relaxation moved far from the starting structure.", "The magnetic order is undecided, since the lowest states are too close to rank with confidence. One of them has opposed spins and no net moment, and the values are for another.", "No state is clearly lower than this one, of those found from nine collinear starts. The list's distances and energies, per Cu, are from rougher runs with fewer k-points, on the structure relaxed from parallel spins. With the full k-points, and relaxed only where that promised a gain, the best other state lies 0.1 meV per Cu lower. That is so slight that parallel spins are shown by convention. The list leaves out further states, from 0.0 up."]}}